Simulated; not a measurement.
{"material": "amorphous Si₀.₈Sr₀.₂O₁.₈ on 3C-SiC", "family": "amorphous insulators on silicon, germanium and other cubic channels", "design": {"channel": "3C-SiC", "host": "Si", "guest": "Sr", "share": 0.2, "nitrogen": 0}, "what": "one periodic stack of amorphous Si₀.₈Sr₀.₂O₁.₈ and 3C-SiC(001), with two interfaces", "formula": "Sr6C60O74Si94", "method": "A stack is periodic, with two abrupt interfaces on 3C-SiC(001), and has no native oxide, interlayer, hydrogen or fixed charge. Both of the channel's faces end in Si. The insulator has just enough extra anions to take the electrons of the faces' cut bonds. The insulator was melted and quenched between the faces by the learned potential PET-MAD, with every mass set to 25 u, under restraints that keep the channel whole, its back bonds free of anions, the anions apart and the film unpolarised. Then r²SCAN relaxed it for up to about eight steps at one k-point, with the channel's inner planes held, and lined up the two sides by the potentials at their atoms. The insulator's edges are medians over 6 cells of the glass alone, which PET-MAD quenched and r²SCAN relaxed. They are from PBE0 with 1/ε∞ of exact exchange, in one snapshot of PET-MAD's zero-point and 300 K vibrations. The channel's edges are HSE06's at r²SCAN's lattice, with the valence edge raised as spin–orbit coupling raises r²SCAN's. The code is our DFT code, but for the channel's lattice and spin–orbit shift and the glass's ε∞, which are VASP's.", "check_against_measurements": {"summary": "This method failed its check, against internal photoemission from one group on 12 channels and photoemission from seven groups on silicon. Between channels, a change in the insulator's conduction edge over the channel's valence edge was 0.68 eV off (root mean square), where 0.5 was allowed and predicting no change gives 0.70. A change of insulator was 0.69 eV off for electrons, against 0.64, and 0.87 for holes, against 0.92. Without silica, both were about twice as far off as predicting no change. Against internal photoemission, the conduction edges of insulators other than silica lay 0.5 eV too low on silicon, on average, and 0.5 eV too high on germanium. Barriers for holes were 0.7 eV too high on average, and Al₂O₃'s and HfO₂'s on silicon 0.9 to 2.3 eV too high. Nine of the alloy channels weren't compared, SiGe among them. The channel's gap, which the barrier for electrons subtracts, is unchecked, as are the density, the permittivity and the bonds.", "properties": {}}, "caveats": ["The potential feels no long-range field, and it sets where the ions near the interface end up, and so the interface's dipole. Melting eight pairs again in r²SCAN moved their mean barriers by up to 0.7 eV, and the standard errors leave that out.", "A stack has a gap if r²SCAN gives it over 0.3 eV at its one k-point. The others are averaged in, and the mean is unsound if they are the majority.", "By our own rule, a cell is partly crystallised if its cations' strongest Bragg peak is over half a perfect crystal's. Glassy ones have 0.15 to 0.4 of it, and some lie between.", "The hybrid's gaps of these glasses can miss those of real films by about 2 eV either way. Silica's is 9.9 eV against a measured 8.9 (Afanas'ev and Stesmans, 2000)."], "against_photoemission": "This very pair wasn't compared. In the check's SiO₂ on 3C-SiC, the insulator's conduction edge over the channel's valence edge is within 0.1 eV of one group's measured value, and the barrier for holes is 1.09 eV above what follows from that group's gap of the insulator. This design may miss by another amount.", "this_stack": {"electron_barrier_ev": 3.618, "hole_barrier_ev": 2.356, "r2scan_gap_at_one_k_point_ev": 2.545}, "mean_of_all_stacks": {"electron_barrier_ev": 3.505, "hole_barrier_ev": 2.468, "percent_with_a_gap": 100.0}, "partly_crystallised": false, "strongest_bragg_peak_of_the_cations": 0.286, "mean_atom_of_the_channel_faces": {"bonds_to_insulator_anions": 2.05, "bonds_to_insulator_cations": 0.0, "bonds_along_the_face": 0.0, "share_with_under_four_bonds": 0.0}, "largest_force_left_ev_angstrom": 0.098, "quench_ps": 13.8, "structure_from_learned_potential": {"lattice_angstrom": [[8.708, 4.354, 0.0], [-4.354, 8.708, 0.0], [0.0, 0.0, 31.218]], "sites_fractional": [["Si", 0.9694, 0.01, 0.4221], ["Si", 0.3334, 0.0997, 0.4216], ["Si", 0.1971, 0.3884, 0.4287], ["Si", 0.4889, 0.4994, 0.412], ["Si", 0.4156, 0.8026, 0.4143], ["Si", 0.6923, 0.898, 0.415], ["Si", 0.6097, 0.2051, 0.4133], ["Si", 0.8868, 0.3022, 0.414], ["Si", 0.767, 0.588, 0.4183], ["Si", 0.1313, 0.7175, 0.4249], ["C", 0.2486, 0.2441, 0.3887], ["C", 0.3579, 0.9542, 0.3831], ["C", 0.451, 0.6517, 0.3799], ["C", 0.5479, 0.3499, 0.3802], ["C", 0.6501, 0.0504, 0.3812], ["C", 0.7473, 0.7456, 0.3836], ["C", 0.8396, 0.453, 0.3821], ["C", 0.9424, 0.1508, 0.3822], ["C", 0.0537, 0.859, 0.3894], ["C", 0.1478, 0.551, 0.3902], ["Si", 0.1, 0.198, 0.3503], ["Si", 0.2008, 0.9045, 0.3503], ["Si", 0.2948, 0.5993, 0.3495], ["Si", 0.3946, 0.2976, 0.3488], ["Si", 0.5013, 0.0014, 0.3469], ["Si", 0.6008, 0.6994, 0.3467], ["Si", 0.697, 0.4002, 0.3464], ["Si", 0.7992, 0.0993, 0.3468], ["Si", 0.9032, 0.7989, 0.3507], ["Si", 0.9996, 0.503, 0.3512], ["C", 0.15, 0.05, 0.3138], ["C", 0.45, 0.15, 0.3138], ["C", 0.35, 0.45, 0.3138], ["C", 0.65, 0.55, 0.3138], ["C", 0.55, 0.85, 0.3138], ["C", 0.85, 0.95, 0.3138], ["C", 0.75, 0.25, 0.3138], ["C", 0.05, 0.35, 0.3138], ["C", 0.95, 0.65, 0.3138], ["C", 0.25, 0.75, 0.3138], ["Si", 0.0, 0.0, 0.2789], ["Si", 0.3, 0.1, 0.2789], ["Si", 0.2, 0.4, 0.2789], ["Si", 0.5, 0.5, 0.2789], ["Si", 0.4, 0.8, 0.2789], ["Si", 0.7, 0.9, 0.2789], ["Si", 0.6, 0.2, 0.2789], ["Si", 0.9, 0.3, 0.2789], ["Si", 0.8, 0.6, 0.2789], ["Si", 0.1, 0.7, 0.2789], ["C", 0.25, 0.25, 0.2441], ["C", 0.35, 0.95, 0.2441], ["C", 0.45, 0.65, 0.2441], ["C", 0.55, 0.35, 0.2441], ["C", 0.65, 0.05, 0.2441], ["C", 0.75, 0.75, 0.2441], ["C", 0.85, 0.45, 0.2441], ["C", 0.95, 0.15, 0.2441], ["C", 0.05, 0.85, 0.2441], ["C", 0.15, 0.55, 0.2441], ["Si", 0.1, 0.2, 0.2092], ["Si", 0.2, 0.9, 0.2092], ["Si", 0.3, 0.6, 0.2092], ["Si", 0.4, 0.3, 0.2092], ["Si", 0.5, 1.0, 0.2092], ["Si", 0.6, 0.7, 0.2092], ["Si", 0.7, 0.4, 0.2092], ["Si", 0.8, 0.1, 0.2092], ["Si", 0.9, 0.8, 0.2092], ["Si", 1.0, 0.5, 0.2092], ["C", 0.15, 0.05, 0.1743], ["C", 0.45, 0.15, 0.1743], ["C", 0.35, 0.45, 0.1743], ["C", 0.65, 0.55, 0.1743], ["C", 0.55, 0.85, 0.1743], ["C", 0.85, 0.95, 0.1743], ["C", 0.75, 0.25, 0.1743], ["C", 0.05, 0.35, 0.1743], ["C", 0.95, 0.65, 0.1743], ["C", 0.25, 0.75, 0.1743], ["Si", 0.0, 0.0, 0.1395], ["Si", 0.3, 0.1, 0.1395], ["Si", 0.2, 0.4, 0.1395], ["Si", 0.5, 0.5, 0.1395], ["Si", 0.4, 0.8, 0.1395], ["Si", 0.7, 0.9, 0.1395], ["Si", 0.6, 0.2, 0.1395], ["Si", 0.9, 0.3, 0.1395], ["Si", 0.8, 0.6, 0.1395], ["Si", 0.1, 0.7, 0.1395], ["C", 0.25, 0.25, 0.1046], ["C", 0.35, 0.95, 0.1046], ["C", 0.45, 0.65, 0.1046], ["C", 0.55, 0.35, 0.1046], ["C", 0.65, 0.05, 0.1046], ["C", 0.75, 0.75, 0.1046], ["C", 0.85, 0.45, 0.1046], ["C", 0.95, 0.15, 0.1046], ["C", 0.05, 0.85, 0.1046], ["C", 0.15, 0.55, 0.1046], ["Si", 0.1017, 0.1981, 0.0703], ["Si", 0.2003, 0.8998, 0.0715], ["Si", 0.2997, 0.6008, 0.0704], ["Si", 0.403, 0.3059, 0.0682], ["Si", 0.4999, 0.0071, 0.0704], ["Si", 0.5969, 0.7004, 0.0701], ["Si", 0.6995, 0.4013, 0.0671], ["Si", 0.8029, 0.0992, 0.0707], ["Si", 0.8999, 0.7951, 0.0708], ["Si", 0.9971, 0.4949, 0.0685], ["C", 0.155, 0.0471, 0.0363], ["C", 0.4576, 0.1589, 0.0317], ["C", 0.3488, 0.457, 0.0338], ["C", 0.6381, 0.5541, 0.0313], ["C", 0.5478, 0.8564, 0.0376], ["C", 0.8537, 0.9459, 0.0377], ["C", 0.7609, 0.2467, 0.0328], ["C", 0.0528, 0.344, 0.0331], ["C", 0.9426, 0.6435, 0.033], ["C", 0.2473, 0.7518, 0.0367], ["Si", 0.0086, 0.9783, 0.0038], ["Si", 0.2999, 0.1064, 0.0014], ["Si", 0.203, 0.4002, 0.0001], ["Si", 0.4752, 0.5304, 0.9929], ["Si", 0.3943, 0.8201, 0.0048], ["Si", 0.7, 0.9047, 0.0053], ["Si", 0.6218, 0.1872, 0.9966], ["Si", 0.9219, 0.262, 0.9973], ["Si", 0.7801, 0.6237, 0.9977], ["Si", 0.0996, 0.6924, 0.0029], ["O", 0.5587, 0.7335, 0.6613], ["O", 0.5919, 0.0082, 0.8368], ["Si", 0.8406, 0.169, 0.7446], ["Si", 0.4567, 0.934, 0.5598], ["O", 0.0377, 0.3495, 0.6777], ["Si", 0.9683, 0.7053, 0.6789], ["O", 0.2481, 0.25, 0.9757], ["O", 0.0065, 0.6847, 0.7291], ["O", 0.6098, 0.521, 0.7115], ["O", 0.9482, 0.2667, 0.7691], ["O", 0.7795, 0.0587, 0.7777], ["O", 0.1116, 0.1038, 0.6506], ["O", 0.3089, 0.8805, 0.5388], ["O", 0.9519, 0.2923, 0.5224], ["Sr", 0.8245, 0.5799, 0.8364], ["O", 0.9632, 0.1115, 0.9766], ["O", 0.4775, 0.1665, 0.4432], ["O", 0.7312, 0.4248, 0.5506], ["O", 0.0926, 0.0876, 0.814], ["O", 0.3795, 0.0792, 0.756], ["Sr", 0.779, 0.1314, 0.6345], ["Si", 0.7611, 0.3895, 0.9328], ["O", 0.0174, 0.8254, 0.802], ["Si", 0.6562, 0.6039, 0.6683], ["Si", 0.331, 0.9234, 0.7394], ["O", 0.2498, 0.7772, 0.7573], ["O", 0.218, 0.2901, 0.7713], ["O", 0.4869, 0.527, 0.559], ["Si", 0.751, 0.9717, 0.8204], ["O", 0.8125, 0.6571, 0.6743], ["Si", 0.0425, 0.9487, 0.839], ["O", 0.7265, 0.4035, 0.8838], ["O", 0.3089, 0.4879, 0.8508], ["O", 0.6563, 0.4624, 0.7914], ["O", 0.6542, 0.0351, 0.9764], ["Si", 0.9332, 0.6779, 0.4987], ["Si", 0.0835, 0.2432, 0.7981], ["O", 0.2773, 0.0281, 0.4653], ["O", 0.7051, 0.8092, 0.8115], ["O", 0.9141, 0.0867, 0.7053], ["Sr", 0.4432, 0.3472, 0.5144], ["O", 0.3465, 0.9589, 0.9767], ["Si", 0.1713, 0.2562, 0.6607], ["Si", 0.0991, 0.7233, 0.7701], ["O", 0.1516, 0.1235, 0.5326], ["O", 0.7652, 0.5424, 0.9532], ["Si", 0.7425, 0.8347, 0.558], ["O", 0.0189, 0.3533, 0.4413], ["Si", 0.5136, 0.8968, 0.66], ["O", 0.0002, 0.8637, 0.6671], ["O", 0.8494, 0.8027, 0.5185], ["O", 0.8793, 0.979, 0.8527], ["Si", 0.0539, 0.4477, 0.6346], ["Si", 0.1458, 0.5009, 0.8421], ["Si", 0.0547, 0.0036, 0.6893], ["O", 0.1431, 0.9071, 0.8754], ["Sr", 0.4094, 0.5917, 0.7826], ["O", 0.0227, 0.0952, 0.4634], ["Si", 0.342, 0.2314, 0.7419], ["O", 0.6444, 0.2804, 0.9533], ["O", 0.7462, 0.7749, 0.9771], ["O", 0.5533, 0.8511, 0.4412], ["O", 0.0596, 0.6076, 0.647], ["O", 0.8534, 0.598, 0.4611], ["O", 0.8268, 0.9447, 0.4418], ["O", 0.0566, 0.8369, 0.9772], ["O", 0.3602, 0.4553, 0.442], ["O", 0.6207, 0.5406, 0.441], ["Si", 0.5358, 0.8568, 0.8169], ["O", 0.3771, 0.897, 0.6903], ["O", 0.2095, 0.3113, 0.4798], ["O", 0.4535, 0.4513, 0.9492], ["O", 0.4563, 0.7512, 0.8464], ["O", 0.9706, 0.5618, 0.534], ["O", 0.7462, 0.2541, 0.4409], ["O", 0.3014, 0.2488, 0.6918], ["O", 0.0615, 0.593, 0.8744], ["O", 0.9078, 0.3379, 0.9515], ["O", 0.4359, 0.691, 0.9745], ["O", 0.1313, 0.5764, 0.7936], ["Si", 0.898, 0.4217, 0.55], ["Sr", 0.2724, 0.7234, 0.8996], ["O", 0.467, 0.3377, 0.751], ["O", 0.5913, 0.8747, 0.5371], ["O", 0.4731, 0.8566, 0.7691], ["O", 0.0709, 0.3511, 0.8373], ["Si", 0.6342, 0.5383, 0.5786], ["Si", 0.6258, 0.3953, 0.7458], ["Si", 0.0742, 0.2186, 0.4954], ["O", 0.7231, 0.2728, 0.7262], ["O", 0.4238, 0.0941, 0.5392], ["O", 0.1524, 0.5511, 0.9762], ["O", 0.6456, 0.4922, 0.6296], ["Si", 0.2787, 0.0303, 0.5175], ["O", 0.2868, 0.7525, 0.4421], ["O", 0.0664, 0.7284, 0.4729], ["O", 0.4581, 0.9262, 0.6106], ["Sr", 0.4845, 0.3425, 0.8822], ["O", 0.1619, 0.9885, 0.7272], ["O", 0.1963, 0.3638, 0.6204], ["O", 0.7938, 0.9516, 0.5884], ["O", 0.7177, 0.6824, 0.579], ["O", 0.9363, 0.4045, 0.6007], ["O", 0.6244, 0.0063, 0.6728]]}, "structure_after_r2scan": {"lattice_angstrom": [[8.708, 4.354, 0.0], [-4.354, 8.708, 0.0], [0.0, 0.0, 31.218]], "sites_fractional": [["Si", 0.973, 0.005, 0.4212], ["Si", 0.3371, 0.0968, 0.4217], ["Si", 0.1984, 0.3826, 0.4281], ["Si", 0.4876, 0.4978, 0.4122], ["Si", 0.417, 0.8016, 0.4138], ["Si", 0.6944, 0.8975, 0.4149], ["Si", 0.6128, 0.2055, 0.413], ["Si", 0.8908, 0.303, 0.4142], ["Si", 0.7668, 0.5881, 0.4191], ["Si", 0.1336, 0.7116, 0.4229], ["C", 0.2507, 0.2404, 0.3886], ["C", 0.3592, 0.9532, 0.3827], ["C", 0.4515, 0.6502, 0.3797], ["C", 0.5485, 0.3493, 0.3801], ["C", 0.6517, 0.0501, 0.3812], ["C", 0.748, 0.7448, 0.3837], ["C", 0.8407, 0.4539, 0.3826], ["C", 0.9445, 0.1496, 0.3826], ["C", 0.0544, 0.856, 0.3887], ["C", 0.1504, 0.5492, 0.3888], ["Si", 0.1009, 0.1974, 0.3505], ["Si", 0.2016, 0.9038, 0.3502], ["Si", 0.2954, 0.5991, 0.3493], ["Si", 0.3956, 0.2967, 0.349], ["Si", 0.5024, 0.0016, 0.3471], ["Si", 0.6012, 0.6987, 0.347], ["Si", 0.6978, 0.4011, 0.3468], ["Si", 0.8006, 0.0995, 0.3472], ["Si", 0.9032, 0.7982, 0.3507], ["Si", 0.0006, 0.5029, 0.3512], ["C", 0.15, 0.05, 0.3138], ["C", 0.45, 0.15, 0.3138], ["C", 0.35, 0.45, 0.3138], ["C", 0.65, 0.55, 0.3138], ["C", 0.55, 0.85, 0.3138], ["C", 0.85, 0.95, 0.3138], ["C", 0.75, 0.25, 0.3138], ["C", 0.05, 0.35, 0.3138], ["C", 0.95, 0.65, 0.3138], ["C", 0.25, 0.75, 0.3138], ["Si", 0.0, 0.0, 0.2789], ["Si", 0.3, 0.1, 0.2789], ["Si", 0.2, 0.4, 0.2789], ["Si", 0.5, 0.5, 0.2789], ["Si", 0.4, 0.8, 0.2789], ["Si", 0.7, 0.9, 0.2789], ["Si", 0.6, 0.2, 0.2789], ["Si", 0.9, 0.3, 0.2789], ["Si", 0.8, 0.6, 0.2789], ["Si", 0.1, 0.7, 0.2789], ["C", 0.25, 0.25, 0.2441], ["C", 0.35, 0.95, 0.2441], ["C", 0.45, 0.65, 0.2441], ["C", 0.55, 0.35, 0.2441], ["C", 0.65, 0.05, 0.2441], ["C", 0.75, 0.75, 0.2441], ["C", 0.85, 0.45, 0.2441], ["C", 0.95, 0.15, 0.2441], ["C", 0.05, 0.85, 0.2441], ["C", 0.15, 0.55, 0.2441], ["Si", 0.1, 0.2, 0.2092], ["Si", 0.2, 0.9, 0.2092], ["Si", 0.3, 0.6, 0.2092], ["Si", 0.4, 0.3, 0.2092], ["Si", 0.5, 1.0, 0.2092], ["Si", 0.6, 0.7, 0.2092], ["Si", 0.7, 0.4, 0.2092], ["Si", 0.8, 0.1, 0.2092], ["Si", 0.9, 0.8, 0.2092], ["Si", 1.0, 0.5, 0.2092], ["C", 0.15, 0.05, 0.1743], ["C", 0.45, 0.15, 0.1743], ["C", 0.35, 0.45, 0.1743], ["C", 0.65, 0.55, 0.1743], ["C", 0.55, 0.85, 0.1743], ["C", 0.85, 0.95, 0.1743], ["C", 0.75, 0.25, 0.1743], ["C", 0.05, 0.35, 0.1743], ["C", 0.95, 0.65, 0.1743], ["C", 0.25, 0.75, 0.1743], ["Si", 0.0, 0.0, 0.1395], ["Si", 0.3, 0.1, 0.1395], ["Si", 0.2, 0.4, 0.1395], ["Si", 0.5, 0.5, 0.1395], ["Si", 0.4, 0.8, 0.1395], ["Si", 0.7, 0.9, 0.1395], ["Si", 0.6, 0.2, 0.1395], ["Si", 0.9, 0.3, 0.1395], ["Si", 0.8, 0.6, 0.1395], ["Si", 0.1, 0.7, 0.1395], ["C", 0.25, 0.25, 0.1046], ["C", 0.35, 0.95, 0.1046], ["C", 0.45, 0.65, 0.1046], ["C", 0.55, 0.35, 0.1046], ["C", 0.65, 0.05, 0.1046], ["C", 0.75, 0.75, 0.1046], ["C", 0.85, 0.45, 0.1046], ["C", 0.95, 0.15, 0.1046], ["C", 0.05, 0.85, 0.1046], ["C", 0.15, 0.55, 0.1046], ["Si", 0.1012, 0.1985, 0.0701], ["Si", 0.2001, 0.8999, 0.0713], ["Si", 0.2994, 0.6015, 0.0702], ["Si", 0.4022, 0.3061, 0.0687], ["Si", 0.4999, 0.0058, 0.0708], ["Si", 0.5968, 0.7002, 0.0698], ["Si", 0.6996, 0.4013, 0.0673], ["Si", 0.803, 0.0984, 0.0709], ["Si", 0.8994, 0.7949, 0.0703], ["Si", 0.9969, 0.4954, 0.0682], ["C", 0.1539, 0.0475, 0.0365], ["C", 0.456, 0.1578, 0.0331], ["C", 0.3485, 0.4566, 0.0338], ["C", 0.6385, 0.5532, 0.0308], ["C", 0.5478, 0.8565, 0.0376], ["C", 0.853, 0.9462, 0.0377], ["C", 0.7602, 0.2455, 0.034], ["C", 0.0518, 0.3442, 0.0328], ["C", 0.9419, 0.6431, 0.0323], ["C", 0.247, 0.7524, 0.0364], ["Si", 0.0076, 0.9796, 0.0039], ["Si", 0.2994, 0.1064, 0.0023], ["Si", 0.2028, 0.4006, 0.0], ["Si", 0.4738, 0.531, 0.9931], ["Si", 0.394, 0.8221, 0.0047], ["Si", 0.6999, 0.9046, 0.0052], ["Si", 0.6183, 0.1851, 0.9998], ["Si", 0.9186, 0.2617, 0.9979], ["Si", 0.7789, 0.623, 0.9966], ["Si", 0.099, 0.6941, 0.0023], ["O", 0.597, 0.6986, 0.6629], ["O", 0.6203, 0.9543, 0.8353], ["Si", 0.884, 0.124, 0.7455], ["Si", 0.4751, 0.9009, 0.56], ["O", 0.0455, 0.2938, 0.6753], ["Si", 0.9974, 0.6541, 0.6805], ["O", 0.2514, 0.2498, 0.9758], ["O", 0.0277, 0.6404, 0.7313], ["O", 0.6347, 0.4681, 0.7087], ["O", 0.0119, 0.2064, 0.7653], ["O", 0.8157, 0.0279, 0.7813], ["O", 0.1467, 0.051, 0.6539], ["O", 0.3293, 0.8528, 0.5363], ["O", 0.9696, 0.2673, 0.5222], ["Sr", 0.8296, 0.5461, 0.8406], ["O", 0.9638, 0.1131, 0.9768], ["O", 0.4807, 0.1672, 0.443], ["O", 0.7542, 0.4022, 0.5498], ["O", 0.1279, 0.0325, 0.8198], ["O", 0.4045, 0.0202, 0.7544], ["Sr", 0.7836, 0.1048, 0.6411], ["Si", 0.7474, 0.3856, 0.9346], ["O", 0.0448, 0.7752, 0.8049], ["Si", 0.6839, 0.5611, 0.668], ["Si", 0.353, 0.8638, 0.7396], ["O", 0.275, 0.7202, 0.7606], ["O", 0.2751, 0.2338, 0.7835], ["O", 0.5085, 0.505, 0.5578], ["Si", 0.7819, 0.9263, 0.8205], ["O", 0.8442, 0.6008, 0.6736], ["Si", 0.0698, 0.893, 0.843], ["O", 0.7071, 0.3816, 0.8858], ["O", 0.3181, 0.4483, 0.8544], ["O", 0.6897, 0.4248, 0.7889], ["O", 0.6539, 0.0371, 0.9771], ["Si", 0.9436, 0.6645, 0.4995], ["Si", 0.126, 0.1865, 0.8024], ["O", 0.2951, 0.0184, 0.4662], ["O", 0.7411, 0.7664, 0.8063], ["O", 0.9379, 0.0299, 0.7056], ["Sr", 0.4487, 0.33, 0.5137], ["O", 0.3477, 0.9621, 0.9772], ["Si", 0.1901, 0.2073, 0.6644], ["Si", 0.1213, 0.6716, 0.7725], ["O", 0.1723, 0.0986, 0.5338], ["O", 0.7583, 0.543, 0.9514], ["Si", 0.7615, 0.8134, 0.5611], ["O", 0.0247, 0.3577, 0.4396], ["Si", 0.5274, 0.8524, 0.6602], ["O", 0.0277, 0.8109, 0.6667], ["O", 0.88, 0.7926, 0.5243], ["O", 0.9054, 0.9268, 0.8548], ["Si", 0.081, 0.4007, 0.6353], ["Si", 0.1546, 0.4522, 0.8438], ["Si", 0.0808, 0.9485, 0.6903], ["O", 0.1681, 0.8461, 0.8795], ["Sr", 0.4326, 0.531, 0.7858], ["O", 0.0388, 0.0805, 0.4626], ["Si", 0.377, 0.1778, 0.7458], ["O", 0.6284, 0.2867, 0.9583], ["O", 0.7452, 0.7752, 0.9767], ["O", 0.5545, 0.8506, 0.4406], ["O", 0.0976, 0.5559, 0.6517], ["O", 0.8412, 0.6041, 0.4641], ["O", 0.8296, 0.9433, 0.4417], ["O", 0.0541, 0.8388, 0.9777], ["O", 0.3582, 0.4524, 0.4422], ["O", 0.6197, 0.5383, 0.4406], ["Si", 0.5706, 0.8028, 0.8139], ["O", 0.3905, 0.8331, 0.6899], ["O", 0.2152, 0.2939, 0.4789], ["O", 0.4419, 0.4605, 0.948], ["O", 0.4998, 0.6931, 0.8446], ["O", 0.9879, 0.5391, 0.5308], ["O", 0.7496, 0.2536, 0.4405], ["O", 0.3078, 0.2142, 0.6999], ["O", 0.0638, 0.5422, 0.8747], ["O", 0.8952, 0.3356, 0.9522], ["O", 0.438, 0.6928, 0.9749], ["O", 0.1473, 0.5212, 0.7946], ["Si", 0.9199, 0.3999, 0.5489], ["Sr", 0.309, 0.6632, 0.9006], ["O", 0.5105, 0.2757, 0.7502], ["O", 0.6132, 0.8488, 0.5375], ["O", 0.5005, 0.7991, 0.7673], ["O", 0.093, 0.2959, 0.8399], ["Si", 0.6559, 0.5127, 0.5775], ["Si", 0.6621, 0.3497, 0.7448], ["Si", 0.0932, 0.1917, 0.4974], ["O", 0.7717, 0.2338, 0.727], ["O", 0.4433, 0.0659, 0.5421], ["O", 0.1531, 0.5515, 0.9761], ["O", 0.6664, 0.4575, 0.6275], ["Si", 0.3007, 0.0065, 0.5179], ["O", 0.2869, 0.7521, 0.4406], ["O", 0.0705, 0.7106, 0.4707], ["O", 0.4712, 0.8739, 0.6103], ["Sr", 0.4688, 0.298, 0.8924], ["O", 0.1822, 0.9281, 0.7296], ["O", 0.2239, 0.3137, 0.6243], ["O", 0.8002, 0.9293, 0.5937], ["O", 0.7393, 0.657, 0.5794], ["O", 0.9689, 0.3814, 0.5984], ["O", 0.6186, 0.9782, 0.6739]]}, "definitions": "The barrier for holes is the channel's valence edge less the insulator's, and that for electrons is the insulator's conduction edge less the channel's. By our own rule, the glass's valence edge passes over one filled level for every 20 anions, which in oxides usually puts it 0.2 to 0.7 eV under the highest, and with nitrogen can put it further. Its conduction edge passes over up to as many empty levels that are spread over fewer than ten atoms.", "run_times": ["r²SCAN and HSE06 on the channel's crystal in our DFT code (8 atoms): 9 s on 16 vCPUs (AMD EPYC).", "melt, quench and vibrations of the glass with PET-MAD, 6 runs (112 atoms): 2,653 to 2,902 s each on 4 vCPUs (AMD EPYC).", "r²SCAN relaxation of the glass in our DFT code, 6 runs (112 atoms): 242 to 534 s each on 16 vCPUs (AMD EPYC, Intel Xeon).", "levels of the glass in our DFT code, once with HSE06 and twice with dielectric-dependent PBE0, 6 runs (112 atoms): 227 to 497 s each on 16 vCPUs (AMD EPYC, Intel Xeon).", "melt and quench of the insulator on the channel with PET-MAD, 10 runs (234 atoms): 713 to 1,819 s each on 16 vCPUs (AMD EPYC, Intel Xeon).", "r²SCAN relaxation of the stack in our DFT code, 10 runs (234 atoms): 74 to 204 s each on 16 vCPUs (AMD EPYC, Intel Xeon)."]}